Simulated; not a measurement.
{"formula": "Ba2BiPtO6", "space_group": "Fm-3m", "property": "optical response and colour of a metal", "method": {"name": "r²SCAN", "program": "dft", "known_error": "In our tests on 21 metals, its reflectance near 633 nm missed the measured one by 4 percentage points in the median, but by 19 to 28 in copper, TiN and AuAl₂, and in an earlier test by 38 in VN."}, "notes": ["The spectrum is that of independent particles, without local fields or spin–orbit coupling. The free electrons' damping isn't calculated, but taken as 0.1 eV. The transitions between bands are smeared by 0.1 eV, and their lifetimes, which would smooth peaks and dips, are left out.", "A reflectance is a flat surface's at normal incidence, and the colour is that of its mirror reflection in daylight. They and ε are means over polarisations. The film is free-standing and has that mean ε, and the sunlight is AM1.5G. The sphere is far smaller than the wavelength, and a value for a range is a mean over photon energy.", "These are the figures of the magnetic order that is given, and can change much with that order. The plasma energy and colour can be far off if the moments are false.", "The lowest plasmon is taken as the first energy at which ε₁ rises through zero with an ε₂ under 2, or under 5 if that zero is sharp. The strongest peak of energy loss can lie far higher.", "The remaining notes are on the crystal's structure and ground state.", "Without a U, r²SCAN can turn an insulating oxide or halide with moments into a metal.", "r²SCAN can give a metal moments that are too large, or that the real one lacks, and can choose the wrong order."], "caution": "The crystal's structure or ground state is in some doubt; see the notes after the results.", "structure": {"cell": {"a": 8.438}, "sites": [["Ba", "8c", 0.25, 0.25, 0.25], ["Bi", "4a", 0, 0, 0], ["Pt", "4b", 0.5, 0.5, 0.5], ["O", "24e", 0.2611, 0, 0]], "relaxed_in": "r²SCAN", "starting_structure": "a calculated one from the Open Quantum Materials Database"}, "values": {"unscreened_plasma_energy_of_free_electrons_eV": 3.3, "lowest_plasmon_eV": 1.3, "interband_onset_eV": null, "width_of_clear_window_above_plasmon_eV": 0.25, "reflectance_percent": {"450 nm": 31, "550 nm": 25, "633 nm": 19, "650 nm": 18}, "permittivity_at_633_nm": {"ε1": 5.9, "ε2": 2.3}, "interband_ε2": {"0.5 eV": 11, "0.75 eV": 4.5, "1 eV": 1.1, "1.25 eV": 0.32, "1.5 eV": 0.66, "2 eV": 2.4, "3 eV": 7.4, "5 eV": 1.4}, "colour_CIELAB": {"L*": 57, "a*": -3, "b*": -10, "C*": 10}, "sunlight_absorbed_by_an_opaque_piece_percent": 64, "daylight_through_a_10_nm_film_percent": 62, "absorption_of_a_small_sphere_in_water_um2_per_um3": {"400 to 700 nm": 12, "700 to 1350 nm": 18}, "mean_interband_ε2_from_800_to_2500_nm": 2.8}, "ground_state": {"method": "r²SCAN", "program": "dft", "energy_above_hull_meV_per_atom": 64, "magnetic_order": "ferromagnetic"}, "notes_on_the_results": {"notes": ["With the transitions between bands, the lowest plasmon lies at 1.30 eV, where the mean ε₁ rises through zero and ε₂, with the free electrons' part, is 0.76.", "Up to 8 eV, the mean ε₂ of the transitions between bands has a local peak of 7.8 at 2.9 eV. It is already over 1 at 0.3 eV, the lowest energy that is looked at, so no onset is given. But it falls under 1 higher up. Counting only energies below 5 eV, it stays there longest from 1.03 eV, and that stretch ends at 1.55 eV. It stays under 1 from the plasmon up to 1.55 eV, which is a clear window of 0.25 eV.", "Between 0.5 and 5 eV, a small sphere of it in water absorbs with its most prominent peak at 1.13 eV, where its cross-section for each volume is 88 μm² per μm³ and ε is −3.4 + 1.3i. The sphere's plasmon needs ε₁ near −3.5 and a small ε₂.", "The remaining notes are on the crystal's structure and ground state.", "Spin–orbit coupling takes the ground state's density of states at the Fermi level from 0.55 to 0.71 per eV per atom. So large a change may come from a sharp peak, and is then unreliable.", "Spin–orbit coupling takes the ground state's largest spin moment from 0.22 to 0.05 μB."]}, "run_times": {"this_property": ["r²SCAN single point with independent-particle optics (10 atoms, 9×9×9 k-mesh, 107 bands, k·p interpolation between the k-points, spin-polarised): 84 s on 4 vCPUs (AMD EPYC)."]}}